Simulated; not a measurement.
{"property": "capture of carriers at a defect's level", "host": "zinc-blende GaAs", "formula": "GaAs", "space_group": "F-43m", "defect": "As on a site of Ga next to a vacancy of Ga", "symbol": "As_Ga–v_Ga", "level": "(0/-1)", "series": ["Capture at the levels of As_Ga–v_Ga in zinc-blende GaAs", "Capture at the (0/-1) level of As_Ga in zinc-blende GaAs, alone and with a neighbouring defect", "Capture at the (0/-1) level of v_Ga in zinc-blende GaAs, alone and with a neighbouring defect"], "method": "Every value is calculated by DFT, and not measured, in our plane-wave PAW DFT code. Each is under its method's name: the screened hybrid HSE06; DD-r²SCAN, which is r²SCAN with a share of 1/ε∞ = 0.086 of unscreened exact exchange; the middle-range hybrid HISS; or plain r²SCAN, whose gap is too narrow. The cell has 216 sites, on r²SCAN's lattice, with one mean-value k-point and smooth cutoffs centred on 300 eV (HSE06 and HISS) and 360 eV (DD-r²SCAN and r²SCAN). The defect's runs and the band edges take large frozen cores for As. Each charge's start came from a search of many sites, shapes and spins in r²SCAN and HSE06, on an earlier build. HSE06 relaxed those starts. To find two states that a downhill path joins, one charge's structure is then given the other charge and relaxed. Each method relaxed both states at those spins, and followed each along the line through the minima, with closed shells kept unpolarised. Lower electronic states were searched for at both minima's structures, and not at the other points. The points take a looser SCF tolerance than the default, which moved a test's energy by under 0.2 meV. Where the carrier leaves its orbital on the defect, the difference of the two curves is extended as a straight line. Levels have Kumagai and Oba's correction (Phys. Rev. B 89, 195205), and count from that method's own band edges. The ions beyond the cell are added, as a second vibration that a point charge displaces, to the relaxation energies, Huang–Rhys factors, light, barriers and cross-sections. Cross-sections follow Alkauskas, Yan and Van de Walle (Phys. Rev. B 90, 075202), on each method's anharmonic curves. All take HSE06's electron–phonon coupling with the bands within 26 meV of the edge, uncorrected for the cell's charge, and a point charge's Sommerfeld factor at HSE06's harmonic mean mass. That analysis is by our own code. There is no spin–orbit coupling, dispersion term, vibrational entropy or narrowing of the gap by vibrations.", "lab_check": {"result": "This kind missed most of the marks that were set before it was compared with measurements. Only its levels passed. The figures are HSE06's, mostly for Si, Ge and GaN, and no gate oxide or silicon nitride was checked.", "levels": "Passed in HSE06 and DD-r²SCAN, and missed in the other two. 55 of 57 were found, and missed by 0.13 eV on average (10% of the gap), and by up to 0.67. DD-r²SCAN's missed by 0.13, HISS's by 0.18 and r²SCAN's by 0.28. Differences within a host missed by 0.14 eV, which is 90% of their mean size, though those over 0.2 eV had the right sign in 93% of pairs. The only three in oxides (Ga₂O₃ and ZnO) were all about 0.4 eV too shallow (34 to 71% of their depth). HSE06's gaps of GaN and AlN are 8% too narrow, and the other hybrids' 5 to 16% too wide. Oxides' gaps may be further off.", "relaxation_energies": "Missed. 20 were too large by 0.17 eV on average (53% of the measured mean), as an offset and not a factor, and the other hybrids' were larger still. In GaN about 0.07 eV of that comes from how the measured ones are defined. Changes within a host were good to 28%, and those over 0.1 eV had the right sign in 96% of pairs. Ten phonon energies were 37% too low, largely as they leave out the ions beyond the cell.", "light": "Missed. All 16 energies were too low, by 0.45 eV on average (17%; DD-r²SCAN's missed by 12% and HISS's by 11%) and by up to 1.3 in ZnO, though changes over 0.2 eV within a host all had the right sign. Ten widths in GaN were within 11% on average, but their order was unreliable.", "cross_sections": "Missed badly. 30 of 44 got a value. The 16 that release under three times their relaxation energy were off by a median factor of 10, and by up to 10⁵. The other 14 were off by a median factor of about 6,000, and by up to 10¹⁰ or more, nearly all too low, as were all 7 at attractive centres.", "barriers": "Missed. The cross-sections' own had a value for only 11, which missed by 0.02 eV on average, or as much as their size. Of the 16 classical barriers on the curves, 8 were under 0.1 eV, and the rest were 0.12 to 2.3 eV. So a high barrier or a small cross-section here doesn't show that the real capture is slow."}, "known_error": "A random sample, of 69 levels of 25 defects, was repeated in HSE06 in a cell about twice as large, at one k-point. In gaps over 2 eV the levels moved by 0.3% of the gap on average, the relaxation energies by 1.5% of their mean and the barriers by 5% of theirs. In narrower gaps those were 1.3%, 7% and 27%, the last mostly in a few cases. Cross-sections typically moved under twofold, but at worst by over 10⁵ (in Ge). By the later, fuller set of those repeats, about one in nine distances between the minima, and one in seven Huang–Rhys factors, moved by 10% or more. Searching 26 crossings in all coordinates changed their barriers by about 20% of their mean, and lowered 5 by over 0.1 eV. In a small cell, VASP's HSE06 repeated 172 sums of the two relaxation energies to 0.3% of their mean in the wider gaps, and to 0.5% in the narrower. In one more it ended in another electronic state, and was 55% higher. A barrier that rests on an extended curve is rough. Searching 61 defects again, with three times the random moves, found a lower state at 7 of their 183 stable charges (4%).", "definitions": "Q is the mass-weighted distance along the straight line from the higher charge's minimum (x = 0) to the lower's (x = 1). A charge's relaxation energy is its energy at the other's structure above its own minimum. Its phonon energy is from the cell's curvature along Q about that minimum, and its Huang–Rhys factor counts the phonons in its relaxation. A barrier on the curves is the least classical energy at which the two states meet, with the carrier at its band's edge. Tunnelling or a crossing off the line can make a real activation energy far lower, and a repulsive centre's field adds to it. Marcus's is (released − λ)²/4λ, for the mean relaxation energy λ, where the two are within twofold. A capture is inverted if it releases more than the final charge's relaxation energy. Light's energies are vertical ones, between the level and that band's edge. They're given where they lie in the gap and both charges keep the carrier on the defect, and don't show that it glows. A width is at half height, for a Gaussian. It takes one vibration along the line for all those in the cell, and so is narrower than they would give wherever soft and stiff ones both take part. A cross-section is for direct capture by many phonons alone, into one final structure, and is the coefficient over √(3kT/m), with the density-of-states mass. It leaves out capture through excited or hydrogen-like states, other vibrations, Auger capture and light, so a real one can be far larger. The carrier is taken to be in its band, though many oxides trap holes by themselves. A host's atom between the sites, with an empty site beside it, has sometimes just swung aside by about 1 Å, with its bonds whole. A small v is a vacancy.", "notes_with_values_in_HSE06_unless_they_name_another_method": ["Some of these results are doubtful; see the notes after them."], "band_gap_eV": {"HSE06": 1.35, "DD-r²SCAN": 1.35, "HISS": 1.72, "r²SCAN": 0.96}, "level_above_valence_band_eV": {"HSE06": 0.31, "DD-r²SCAN": 0.34, "HISS": 0.5, "r²SCAN": 0.2}, "distance_between_the_minima_u½Å": {"HSE06": 3.05, "DD-r²SCAN": 2.96, "HISS": 3.78, "r²SCAN": 1.86}, "longest_move_of_an_atom_Å": {"HSE06": 0.2, "DD-r²SCAN": 0.2, "HISS": 0.3, "r²SCAN": 0.07}, "part_of_each_relaxation_energy_from_ions_beyond_the_cell_eV": 0.01, "states": [{"charge": 0, "net_spin_μB": 1, "structure_in_HSE06": "One As lies on a 4-fold site of Ga, with 4 As at 2.48 Å. A 4-fold site of Ga is empty, 3.96 Å from the As.", "relaxation_is_a_rough_one_from_an_extended_curve_in": "HSE06 and DD-r²SCAN", "relaxation_energy_eV": {"HSE06": 0.13, "DD-r²SCAN": 0.12, "HISS": 0.22, "r²SCAN": 0.07}, "phonon_energy_meV": {"HSE06": 11, "DD-r²SCAN": 11, "HISS": 13, "r²SCAN": 12}, "Huang_Rhys_factor": {"HSE06": 11.0, "DD-r²SCAN": 9.9, "HISS": 17.0, "r²SCAN": 5.2}}, {"charge": -1, "net_spin_μB": 0, "structure_in_HSE06": "One As lies on a 4-fold site of Ga, with 4 As at 2.48 to 2.49 Å. A 4-fold site of Ga is empty, 3.95 Å from the As.", "relaxation_energy_eV": {"HSE06": 0.22, "DD-r²SCAN": 0.22, "HISS": 0.35, "r²SCAN": 0.09}, "phonon_energy_meV": {"HSE06": 14, "DD-r²SCAN": 14, "HISS": 14, "r²SCAN": 14}, "Huang_Rhys_factor": {"HSE06": 16.0, "DD-r²SCAN": 15.0, "HISS": 24.0, "r²SCAN": 6.2}}], "electron_capture": {"reaction": "As_Ga–v_Ga(0) + e⁻ → As_Ga–v_Ga(-1)", "centre": "neutral", "energy_released_eV": {"HSE06": 1.04, "DD-r²SCAN": 1.0, "HISS": 1.22, "r²SCAN": 0.76}, "barrier_rests_on_an_extended_curve_in": "HSE06, DD-r²SCAN, HISS and r²SCAN", "barrier_on_the_curves_eV": {"HSE06": 0.48, "DD-r²SCAN": 0.44, "HISS": 0.51, "r²SCAN": 0.76}, "Marcus's_barrier_eV": {"HSE06": 1.06, "DD-r²SCAN": 1.04, "HISS": 0.75, "r²SCAN": 1.38}, "emitted_light_eV": {"HSE06": 0.81, "DD-r²SCAN": 0.78, "HISS": 0.86, "r²SCAN": 0.67}, "its_width_at_0_K_eV": {"HSE06": 0.15, "DD-r²SCAN": 0.15, "HISS": 0.18, "r²SCAN": 0.1}, "absorbed_light_that_frees_the_carrier_eV": {"HISS": 1.44, "r²SCAN": 0.83}, "doubts_on_the_cross_section": "In HSE06 the capture releases over three times its relaxation energy, where one vibration gives far too little, and other routes usually take over.", "direct_multiphonon_cross_section_at_300_K_cm²": {"HSE06": 2.1e-23, "DD-r²SCAN": 7.9e-23, "HISS": 1.1e-23, "r²SCAN": "under 1e-24"}, "its_range_among_the_hybrids_in_decades": 0.9, "in_HSE06": {"coupling_eV_per_u½Å": 0.0027, "coupling_taken_at": "As_Ga–v_Ga(0)", "Sommerfeld_factor_at_300_K": 1.0, "coefficient_at_300_K_cm³_per_s": 1e-15, "cross_section_cm²": {"150 K": "under 1e-24", "450 K": 2.2e-21}, "its_activation_energy_near_300_K_eV": 0.33}}, "hole_capture": {"reaction": "As_Ga–v_Ga(-1) + h⁺ → As_Ga–v_Ga(0)", "centre": "attractive", "energy_released_eV": {"HSE06": 0.31, "DD-r²SCAN": 0.34, "HISS": 0.5, "r²SCAN": 0.2}, "barrier_rests_on_an_extended_curve_in": "HSE06, DD-r²SCAN, HISS and r²SCAN", "barrier_on_the_curves_eV": {"HSE06": 0.09, "DD-r²SCAN": 0.15, "HISS": "0.0 to 0.3, by where the extension begins", "r²SCAN": 0.07}, "Marcus's_barrier_eV": {"HSE06": 0.03, "DD-r²SCAN": 0.05, "HISS": 0.04, "r²SCAN": 0.04}, "emitted_light_eV": {"HISS": 0.28, "r²SCAN": 0.12}, "its_width_at_0_K_eV": {"r²SCAN": 0.08}, "absorbed_light_that_frees_the_carrier_eV": {"HSE06": 0.53, "DD-r²SCAN": 0.56, "HISS": 0.85, "r²SCAN": 0.29}, "doubts_on_the_cross_section": "A value over 7.3e-14 cm² passes what s-wave scattering allows at 300 K, so it only shows that the capture is very fast.", "direct_multiphonon_cross_section_at_300_K_cm²": {"HSE06": 7e-14, "DD-r²SCAN": 1.2e-14, "r²SCAN": 9.1e-14}, "its_range_among_the_hybrids_in_decades": 0.8, "in_HSE06": {"coupling_eV_per_u½Å": 0.031, "coupling_taken_at": "As_Ga–v_Ga(0)", "Sommerfeld_factor_at_300_K": 4.5, "coefficient_at_300_K_cm³_per_s": 1.1e-06, "cross_section_cm²": {"150 K": 2.7e-14, "450 K": 1e-13}, "its_activation_energy_near_300_K_eV": 0.03}}, "agreement_between_methods": {"the_level_lies": {"in the gap's lower half": "HSE06, DD-r²SCAN, HISS and r²SCAN"}, "the_lower_barrier_on_the_curves_is": {"the hole's": "HSE06, DD-r²SCAN and r²SCAN"}, "the_electron's_capture_is": {"inverted": "HSE06, DD-r²SCAN, HISS and r²SCAN"}, "the_hole's_capture_is": {"inverted": "HSE06, DD-r²SCAN, HISS and r²SCAN"}, "range_of_λ_among_the_hybrids_as_percent_of_its_mean": 57}, "atoms_in_HSE06": {"orbital_that_takes_the_carrier": "By Löwdin's projections at x = 0.5 and one k-point, which can make like atoms differ, it has 33% on As5 (mostly p) and 9% on As4 (mostly p), and 20% on the half of the atoms that is furthest from the defect.", "bonds_and_near_distances_that_change_most_Å_from_0_to_-1": ["As5–As2 3.651 → 3.501", "As5–As3 3.658 → 3.513", "As4–As5 3.658 → 3.548", "As6–Ga2 2.520 → 2.558", "Ga3–As5 2.459 → 2.424", "Ga3–As9 2.457 → 2.489", "Ga3–As10 2.449 → 2.479", "As11–Ga4 2.451 → 2.480", "Ga1–As4 2.453 → 2.424"], "shortest_distances_between_a_vacancy's_neighbours_Å": ["As–As 3.47 → 3.46 (4.01 in the perfect crystal)", "As–As 3.52 → 3.50 (4.01 in the perfect crystal)", "As–As 3.53 → 3.51 (4.01 in the perfect crystal)", "As–As 3.65 → 3.50 (4.01 in the perfect crystal)", "As–As 3.66 → 3.51 (4.01 in the perfect crystal)", "As–As 3.66 → 3.55 (4.01 in the perfect crystal)"], "columns": "atom | place at x = 0, in Å from the defect's middle | move to x = 1, in Å | moments at x = 0 and 1, in μB | Bader charges likewise", "nearest_atoms": ["As1 | 1.40 0.04 1.40 | -0.01 0.00 -0.01 | 0.00 0.00 | 0.04 0.04", "As2 | -0.14 1.15 -0.18 | -0.03 0.01 0.01 | 0.02 0.00 | -0.30 -0.29", "As3 | -2.60 1.24 -2.64 | -0.02 0.02 0.02 | 0.02 0.00 | -0.67 -0.65", "As4 | -2.65 -1.31 -0.20 | -0.03 0.04 0.03 | 0.06 0.00 | -0.64 -0.63", "As5 | -0.07 -1.40 -2.79 | -0.10 0.13 0.11 | 0.44 0.00 | -0.56 -0.63", "As6 | 2.83 -1.44 0.03 | -0.02 -0.01 -0.03 | 0.00 0.00 | -0.54 -0.54", "As7 | 0.01 -1.46 2.81 | 0.00 0.00 -0.01 | 0.00 0.00 | -0.53 -0.54", "As8 | 2.88 1.38 2.87 | 0.00 0.00 -0.01 | 0.00 0.00 | -0.55 -0.56", "Ga1 | -4.16 -0.12 1.32 | -0.03 -0.02 0.03 | 0.02 0.00 | 0.79 0.78", "Ga2 | 1.32 -2.85 -1.42 | -0.04 0.04 -0.11 | 0.02 0.00 | 0.79 0.76", "Ga3 | 1.38 -0.01 -4.21 | -0.03 -0.12 0.03 | 0.03 0.00 | 0.80 0.78", "Ga4 | -1.44 -2.85 -4.21 | 0.12 0.05 0.04 | 0.02 0.00 | 0.79 0.78", "As9 | 2.82 1.41 -2.82 | -0.02 -0.03 -0.02 | 0.00 0.00 | -0.81 -0.82", "As10 | -0.01 1.41 -5.64 | 0.02 -0.03 0.02 | 0.00 0.00 | -0.81 -0.82", "As11 | -2.85 -4.28 -2.81 | 0.03 0.03 -0.01 | 0.00 0.00 | -0.81 -0.82"]}, "curves_in_HSE06": {"columns": "x | Q in u½Å | the cell's energy in eV above its own minimum, of As_Ga–v_Ga(0) | of As_Ga–v_Ga(-1). Brackets mark a point that the curve leaves out, as one charge's electrons are changing their state there or before it, and a dash one that wasn't obtained.", "points": ["-3.87 | -11.78 | 2.589 | –", "-2.85 | -8.69 | 1.395 | (2.637)", "-1.93 | -5.88 | 0.618 | (1.681)", "-1.06 | -3.24 | 0.176 | 0.871", "0.00 | 0.00 | 0.000 | 0.208", "0.25 | 0.76 | 0.008 | 0.117", "0.50 | 1.52 | 0.030 | 0.052", "0.75 | 2.29 | 0.063 | 0.013", "1.00 | 3.05 | (0.103) | 0.000", "1.82 | 5.55 | (0.300) | 0.139", "2.71 | 8.26 | – | 0.596", "3.63 | 11.07 | – | 1.388", "4.64 | 14.15 | – | 2.566"]}, "host_crystal": {"primitive_cell_Å": ["2.8340 -2.8341 0.0000", "-2.8340 0.0000 -2.8340", "2.8340 2.8341 0.0000"], "supercell_matrix": [[3, 6, 3], [3, 0, 3], [3, 0, -3]], "nearest_image_Å": 17, "means_over_directions_in_r²SCAN": {"optical_permittivity": 11.67, "static_permittivity": 13.6, "mean_longitudinal_optical_phonon_meV": 36}, "masses_of_one_band_and_valley_in_HSE06": {"electron": {"density_of_states": 0.061, "harmonic_mean": 0.061}, "hole": {"density_of_states": 0.58, "harmonic_mean": 0.13}}}, "notes_on_the_results": {"notes_with_values_in_HSE06_unless_they_name_another_method": ["In HISS the range of the hole's barrier includes an extension from a point at which two orbitals seem to mix, which tends to be too high.", "In HISS the carrier changes its orbital on the defect between the minima. The curves keep to one orbital, so barriers beyond that change are less sure.", "In r²SCAN part of the carrier's orbital lies far from the defect's middle, so its values may depend on the cell's size.", "In this host bonds that should be equal can come out slightly unequal. "]}, "run_times": ["HSE06 relaxation and search for lower electronic states in our DFT code, 3 runs (215 atoms): 24 to 58 s each on one H100.", "HSE06 in our DFT code: both charges' relaxations, the points of both curves, and the searches for lower electronic states (215 atoms): 229 s on one H100.", "HSE06 relaxation of the perfect supercell, and band edges in the primitive cell, in our DFT code (216 atoms): 13 s on one H200.", "HSE06 electron–phonon couplings with the band edges in our DFT code (215 atoms): 179 s on one H100.", "DD-r²SCAN in our DFT code: both charges' relaxations, the points of both curves, and the searches for lower electronic states (215 atoms): 311 s on one H100.", "DD-r²SCAN relaxation of the perfect supercell, and band edges in the primitive cell, in our DFT code (216 atoms): 17 s on one H100.", "HISS in our DFT code: both charges' relaxations, the points of both curves, and the searches for lower electronic states (215 atoms): 297 s on one H100.", "HISS relaxation of the perfect supercell, and band edges in the primitive cell, in our DFT code (216 atoms): 24 s on one H100.", "r²SCAN in our DFT code: both charges' relaxations, the points of both curves, and the searches for lower electronic states (215 atoms): 1,779 s on 32 vCPUs (Intel Xeon 6975P-C).", "r²SCAN relaxation of the perfect supercell, and band edges in the primitive cell, in our DFT code (216 atoms): 34 s on 32 vCPUs (AMD EPYC)."]}